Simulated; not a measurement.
{"formula": "SmIrSb", "space_group": "Pnma", "property": "surface energy and work function", "of": {"face": "(0 0 1)", "termination": "Sm, with IrSb at 0.83 Å beneath it as cut"}, "method": {"name": "r²SCAN on a slab", "program": "our DFT code", "known_error": "In our r²SCAN tests, work functions were 0.2 eV too low on average and up to 0.7 (37 faces of 16 crystals), and five elements' mean surface energies within 21% of measurement; compounds' are untested."}, "notes": ["The surface stress is rough: in our test on one face of a metal, it went from 0.8 to 1.9 N/m with the mesh and the thickness.", "The cut breaks 18.0 Sm–Ir (3.18 to 3.51 Å), 18.0 Sm–Sb (3.18 to 3.35 Å), 6.0 Ir–Sb (2.70 Å) and 6.0 Sm–Sm (3.77 Å) bonds per nm², for the two new faces together.", "The slab is bare and stoichiometric. A learned potential (PET-OMat) chose its cut and starting positions, from which r²SCAN relaxed it. A reconstruction may have been missed, and no other thickness was tried.", "The values leave out spin–orbit coupling.", "The remaining notes are on the crystal's structure and ground state.", "Sm is calculated as trivalent, with its 4f electrons held in the core, so their moment and levels are left out. Its PAW file is pslibrary's, regenerated with an added f projector that was set by agreement with VASP.", "The ground state's values with spin–orbit coupling are our DFT code's without it, plus the changes that VASP finds in r²SCAN, since our DFT code can't add it with our PAW files that hold 4f electrons in the core."], "values": {"surface_energy_J_per_m2": 1.41, "work_function_eV": 3.03, "tensile_surface_stress_averaged_over_directions_N_per_m": 1.5, "outer_atoms_move_out_from_slab_middle_A": {"Sm": -0.24}}, "structure": {"cell": {"a": 7.311, "b": 4.547, "c": 7.912}, "sites": [["Sm", "4c", 0.0139, 0.25, 0.193], ["Ir", "4c", 0.2958, 0.25, 0.9112], ["Sb", "4c", 0.1773, 0.25, 0.588]], "relaxed_in": "r²SCAN", "starting_structure": "a calculated one from the Materials Project", "slab": {"atoms": 24, "thickness_A": 15.8, "surface_cell": {"a": 4.55, "b": 7.31, "gamma": 90.0}}}, "ground_state": {"method": "r²SCAN", "program": "our DFT code", "energy_above_hull_meV_per_atom": 0, "magnetic_order_without_4f_moments": "none"}, "notes_on_the_results": {"notes": ["Another cut of this face gives 1.34 J/m²."]}, "run_times": {"this_property": ["The learned potential PET-OMat, first guess at the structure, which DFT may not use (12 atoms): 8 s on 4 vCPUs (Intel Xeon).", "The learned potential PET-OMat, screening and relaxations of candidate slabs, 3 runs (at most 112 atoms): from 34 s (1 face) to 4.2 min (13 faces) on 16 vCPUs, summing to 5.5 min.", "Our DFT code, r²SCAN relaxation in a fixed cell, 4 runs (24 atoms, cell with vacuum): from 35 s to 44 s (both of those: 40 k-points, 6 steps) on 16 vCPUs, summing to 2.7 min.", "Our DFT code, r²SCAN single point, 7 runs: from 19 s (12 atoms, 756 k-points) to 41 s (24 atoms, 96 k-points, cell with vacuum) on 16 vCPUs, summing to 3.5 min.", "Together these used 3.1 vCPU-hours.", "These runs were for 4 cuts of its faces together."]}}